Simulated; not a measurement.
{"formula": "MgBeSi2P4", "space_group": "I-4", "property": "band gap", "method": {"name": "HSE06, without phonons or spin–orbit coupling, but for the values that name the coupling", "program": "dft", "known_error": "In our tests on 150 semiconductors to which it gave 1 to 4 eV, HSE06 missed the measured gap by 0.3 eV on average, and was up to about 1 eV too narrow in ionic ones."}, "values": {"band_gap_eV": 1.97, "gap_type": "direct", "valence_top_at": "Γ", "conduction_bottom_at": "Γ", "least_direct_gap_eV": 1.97, "band_gap_with_spin_orbit_eV": 1.96}, "structure": {"cell": {"a": 5.368, "c": 10.417}, "sites": [["Mg", "2a", 0, 0, 0], ["Be", "2c", 0, 0.5, 0.25], ["Si", "2b", 0, 0, 0.5], ["Si", "2d", 0, 0.5, 0.75], ["P", "8g", 0.2288, 0.2354, 0.3657]], "relaxed_in": "r²SCAN", "starting_structure": "a calculated one from the Open Quantum Materials Database"}, "ground_state": {"method": "r²SCAN", "program": "dft", "energy_above_hull_meV_per_atom": 54, "band_gap_eV": 1.57, "magnetic_order": "none"}, "notes_on_the_results": {"notes": ["The gap with spin–orbit coupling is HSE06's, less the 0.01 eV that the coupling takes from the gap in r²SCAN on this structure."]}, "run_times": {"this_property": ["HSE06 single point with band energies (8 atoms, 75 k-points, bands at 4 k-points): 11 s on 16 vCPUs (AMD EPYC).", "r²SCAN+SOC single point with band energies (8 atoms, 75 k-points, with a search for the band edges over many further k-points): 12 s on 16 vCPUs (AMD EPYC).", "Together these used 6.1 vCPU-minutes.", "Of these, the runs added for a study of the band edges with spin–orbit coupling (methods run: r²SCAN+SOC) used 3.2 vCPU-minutes.", "A calculation may also rest on runs that weren't added for it."]}}